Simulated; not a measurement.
{"material": "amorphous Ge₄₄Se₃₆S₂₀", "family": "infrared chalcogenide glasses", "design": {"base": "Ge", "second": "S", "second_percent": 20, "third": "Se", "third_percent": 36, "fourth": null, "fourth_percent": 0}, "nominal_atomic_percent": {"Ge": 44.0, "S": 20.0, "Se": 36.0}, "method": "A learned potential (a NEP) cooled 6 melts of about 100 atoms (starting temperature 1200 K) at 0.7 K/ps, under 0.3 GPa, and another, PET-MAD, annealed them. r²SCAN+rVV10 then relaxed each glass's atoms and volume at 0 K. The melts were cooled under a load, which was chosen to bring six trial glasses near their measured densities. So fast a quench leaves more disorder than a real glass has, and the composition may really crystallise or unmix. VASP then calculated the cells in r²SCAN+rVV10 at one k-point, without spin. A cell counts as relaxed if no force is over 0.15 eV/Å. A learned potential proposes how the ions follow a strain or a field, and directions in which it slides are pinned. That can leave one cell's modulus a fifth too high. The moduli are Voigt's averages, an upper bound. Neighbours are counted within 0.4 Å of the sum of their covalent radii but not across four-membered rings, and their means are over the atoms. The mean bond length averages each kind of bond's median. The formation energy is from the elements' crystals and molecules, whose runs had their own cutoff and k-meshes, with no correction. The electrons' responses are plain r²SCAN's. The spectrum is of independent electrons on a finer mesh, with the empty bands raised by HSE06's shift. Tauc's line is fitted where α is 100,000 to 400,000 per cm. The index is at 1550 nm, from that spectrum alone. The index leaves out the defects' absorption, below the Tauc gap or under 0.25 eV in r²SCAN. A nearly gapless cell's index can be a fifth from the others'.", "check_against_measurements": {"summary": "Against measurements on chalcogenide films and glasses, this method's mean error, and its root-mean-square error in a change, were: density 3% low and 4% (32 cases, and 1 with no value); Young's modulus 14% low and 20% (32 cases); index 7% high and 11% (18 cases); dielectric constant κ 4% high and 24% (8 cases, and 2 with no value); Tauc gap 22% low and 29% (27 cases). Over amorphous materials of all sorts, they were 1% high and 2% for 50 bond lengths, and 1% high and 13% for 53 coordination numbers. Between like materials the Tauc gap did no better than predicting no change. There were too few cases to judge dielectric constant κ. No formation energy or thermal conductivity was compared.", "properties": {"density": {"bar": "met", "least_change_taken_as_resolved": "10%"}, "Young's modulus": {"bar": "missed, with an error in a change of 20%, against a bar of 13% and 44% for predicting no change", "least_change_taken_as_resolved": "22%"}, "refractive index": {"bar": "missed, with an error in a change of 11%, against a bar of 3.5% and 22% for predicting no change", "least_change_taken_as_resolved": "13%"}, "mean bond length": {"bar": "missed, with an error in a change of 2.7% among films, against a bar of 2% and 22% for predicting no change", "least_change_taken_as_resolved": "4%"}, "mean coordination number": {"bar": "missed, with an error in a change of 13% (15% among films), against a bar of 10% and 69% for predicting no change", "least_change_taken_as_resolved": "17%"}}, "failed": {"Tauc gap, between like materials": "an error in a change of 29%, against a bar of 9% and 24% for predicting no change"}}, "remarks": ["Tauc's line is fitted to the cells' mean r²SCAN spectrum of independent electrons, raised by that much, where α is 100,000 to 400,000 cm⁻¹."], "density_g_per_cm3": {"mean": 4.15, "standard_error": 0.016, "cells": 6}, "youngs_modulus_gpa": {"mean": 25.344, "standard_error": 0.667, "cells": 6}, "refractive_index": {"mean": 2.871, "standard_error": 0.029, "cells": 4}, "static_dielectric_constant": {"mean": 14.356, "standard_error": 0.525, "cells": 4}, "tauc_gap_ev": {"mean": 1.302, "standard_error": 0.078, "cells": 4}, "mean_coordination": {"mean": 2.867, "standard_error": 0.012, "cells": 6}, "mean_bond_length_angstrom": {"mean": 2.403, "standard_error": 0.004, "cells": 6}, "formation_energy_ev_per_atom": {"mean": -0.172, "standard_error": 0.004, "cells": 6}, "reuss_lower_bound_on_youngs_modulus_gpa": 23.696, "neighbours": {"Ge": {"Ge": {"number": 0.682, "median_distance_angstrom": 2.565}, "S": {"number": 1.008, "median_distance_angstrom": 2.279}, "Se": {"number": 1.909, "median_distance_angstrom": 2.439}}, "S": {"Ge": {"number": 2.217, "median_distance_angstrom": 2.279}}, "Se": {"Ge": {"number": 2.333, "median_distance_angstrom": 2.439}}}, "spectrum": {"note": "Near and below the gap it includes the defect states that so fast a quench leaves.", "photon_energy_ev": [0.3, 0.8, 1.3, 1.8, 2.3, 2.8, 3.3, 3.8, 4.3], "epsilon_2": [0.0, 0.0, 0.488, 2.04, 3.64, 5.607, 6.719, 7.896, 9.045]}, "notes_on_the_results": {"remarks": ["HSE06's highest filled and lowest empty levels at Γ, which may be a defect's, lie 1.46, 1.13, 1.29, 1.21 eV apart in the cells. It puts the six levels on each side of the gap 0.45 eV further apart, on average, than r²SCAN does.", "The cells' own indices are 2.791, 2.898, 2.863, 2.929, and those cells' mean density is 4.143 g/cm³."]}, "run_times": ["melt and quench on a learned NEP in LAMMPS, and an anneal on PET-MAD-S 1.6, 6 runs (100 atoms): 1,146 to 1,172 s each on 4 vCPUs (AMD EPYC).", "r²SCAN+rVV10 relaxation in VASP, 6 runs (100 atoms): 432 to 1,679 s each on 16 vCPUs (AMD EPYC, Intel Xeon).", "r²SCAN response to a field in VASP, 4 runs (100 atoms): 1,576 to 3,442 s each on 16 vCPUs (AMD EPYC).", "r²SCAN+rVV10 force constants in VASP, 4 runs (100 atoms): 502 to 668 s each on 16 vCPUs (AMD EPYC, Intel Xeon).", "r²SCAN+rVV10 elastic constants in VASP, 6 runs (100 atoms): 897 to 1,241 s each on 16 vCPUs (AMD EPYC).", "HSE06 levels in VASP, 4 runs (100 atoms): 151 to 250 s each on 16 vCPUs (AMD EPYC, Intel Xeon).", "r²SCAN optical spectrum in VASP, 4 runs (100 atoms): 478 to 1,024 s each on 16 vCPUs (AMD EPYC)."]}